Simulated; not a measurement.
{"formula": "TaMo5", "space_group": "Cmmm", "property": "plasma frequency and Fermi velocity", "method": {"name": "r²SCAN", "program": "The DFT code and BoltzTraP2 26.3.1", "known_error": "In our tests on 28 metals, its plasma frequencies missed the measured ones by 13% in the median and were mostly too high, most of all in the magnets Fe and FeSn, at 1.7 and 2.6 times the measured."}, "notes": ["BoltzTraP2 interpolated the bands from 860 irreducible k-points. The sums over the Fermi surface are at 300 K, without spin–orbit coupling. The plasma frequency is Drude's, unscreened. All electrons are taken to have one mean free path λ, which isn't calculated. Correlations that make electrons heavier are left out."], "values": {"plasma_frequency_eV": 7.29, "rms_fermi_velocity_1e5_m_per_s": 8.46, "resistivity_times_mean_free_path_1e-16_ohm_m2": 8.27, "lowest_plasma_frequency_eV": 7.16, "highest_plasma_frequency_eV": 7.37, "resistivity_times_mean_free_path_along_best_axis_1e-16_ohm_m2": 7.87, "resistivity_times_mean_free_path_along_worst_axis_1e-16_ohm_m2": 8.72}, "structure": {"cell": {"a": 4.491, "b": 13.456, "c": 3.172}, "sites": [["Ta", "2a", 0, 0, 0], ["Mo", "2c", 0.5, 0, 0.5], ["Mo", "4i", 0, 0.333, 0], ["Mo", "4j", 0, 0.1694, 0.5]], "relaxed_in": "r²SCAN", "starting_structure": "a calculated one from the Alexandria database"}, "ground_state": {"method": "r²SCAN", "program": "dft", "energy_above_hull_meV_per_atom": 6, "magnetic_order": "none"}, "notes_on_the_results": {"notes": ["The plasma frequency is 7.37 eV along a, 7.34 along c and 7.16 along b, with a root mean square of 7.29. On their own k-mesh, these sums have 0.45 states per eV and atom at the Fermi level.", "The resistivity times λ is 7.87 × 10⁻¹⁶ Ω m² along a, 8.27 along c and 8.72 along b, with a harmonic mean of 8.27."]}, "run_times": {"this_property": ["r²SCAN single point with band energies, 3 runs (6 atoms, 432 k-points): from 20 s to 21 s (both of those: bands at 320 k-points) on 4 vCPUs (Intel Xeon), summing to 62 s.", "r²SCAN single point with band energies, 2 runs (6 atoms, 432 k-points): 5 s (bands at 342 k-points) and 6 s (bands at 860 k-points) on 16 vCPUs (AMD EPYC).", "BoltzTraP2, band interpolation and Boltzmann transport, 3 runs (6 atoms, 8 bands): from 16 s (149 irreducible k-points) to 29 s (860 irreducible k-points) on 4 vCPUs (AMD EPYC), summing to 69 s.", "Together these used 12 vCPU-minutes."]}}